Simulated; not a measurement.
{"formula": "BaZrV2O8", "space_group": "C2/m", "property": "refractive index and optical absorption", "method": {"name": "r²SCAN by independent particles, moved to HSE06's gap, without excitons, local fields, phonons or spin–orbit coupling", "program": "dft", "known_error": "In our tests on 54 crystals with direct gaps over 1.2 eV, it missed the refractive index measured below the gap by 3% on average, while Abbe numbers were about a quarter too high, and absorption near the edge was often only half the measured."}, "notes": ["The onsets share the error of HSE06's gap. In our tests on 35 oxides of early transition metals to which it gave over 4 eV, HSE06's gap was always wider than the measured one, mostly an edge of absorption, by 1.0 eV on average.", "Coordinates of k are in the reciprocal axes of the conventional cell.", "The remaining notes are on the crystal's structure and ground state.", "In our tests on thirteen oxides of pentavalent V, the gap in r²SCAN was from 13% narrower than the measured one to 30% wider, and more often wider."], "values": {"refractive_index_at_long_wavelengths": 1.93, "electronic_permittivity": 3.73, "refractive_index_at_589_nm": 1.98, "refractive_index_at_589_nm_by_polarisation": {"along a": 1.96, "along b": 1.97, "perpendicular to the ab plane": 2.02}, "birefringence_at_long_wavelengths": 0.063, "birefringence_at_589_nm": 0.064, "abbe_number": 26, "onset_of_direct_absorption_at_1_per_μm_eV": 4.65, "onset_above_band_gap_eV": 0.11, "onset_of_direct_absorption_at_10_per_μm_eV": 5.16, "direct_absorption_at_589_nm_per_μm": 0, "efficiency_of_an_ideal_solar_cell_0.5_μm_thick_by_direct_absorption_percent": 0.0}, "structure": {"cell": {"a": 8.896, "b": 5.722, "c": 7.77, "beta": 92.94}, "sites": [["Ba", "2a", 0, 0, 0], ["Zr", "2c", 0, 0, 0.5], ["V", "4i", 0.3697, 0, 0.7194], ["O", "4i", 0.2276, 0, 0.565], ["O", "4i", 0.3062, 0, 0.9157], ["O", "8j", 0.024, 0.2472, 0.3037]], "relaxed_in": "r²SCAN", "starting_structure": "a calculated one from the Open Quantum Materials Database"}, "ground_state": {"method": "r²SCAN", "program": "dft", "energy_above_hull_meV_per_atom": 0, "magnetic_order": "none"}, "notes_on_the_results": {"notes": ["Every transition is moved up by 1.11 eV, which makes the least direct gap 4.62 eV, as in HSE06. The band gap in HSE06 is 4.55 eV, and without phonons nothing is absorbed between the two.", "The transition across r²SCAN's least direct gap, at a point near k = (0.03, 0, −0.1), is forbidden or nearly so: its Kane energy 2|p|²/m is under 0.01 eV. The first transition at that point whose mean Kane energy is 1 eV or more lies 0.81 eV higher.", "Some polarisation reaches 1 per μm at 4.62 eV, and at 5.07 eV all of them do, a spread of 0.45 eV. The first polarisation lies along b and the last at 41° from c, 90° apart.", "Up to 12 eV, the mean ε₂, smoothed by 0.1 eV, has peaks of 5.0 at 5.8 eV, 4.9 at 7.5 eV and 4.5 at 8.7 eV."]}, "run_times": {"this_property": ["HSE06 single point with band energies (12 atoms, 30 k-points, bands at 7 k-points): 14 s on 16 vCPUs (AMD EPYC).", "r²SCAN single point with independent-particle optics (12 atoms, 96 k-points, 48-point k-mesh for the optics, 109 bands, k·p interpolation between the k-points): 69 s on 4 vCPUs (AMD EPYC).", "r²SCAN single point with independent-particle optics (12 atoms, 96 k-points, 1 k-point for the optics, 43 empty bands): 21 s on 4 vCPUs (AMD EPYC).", "Together these used 9.7 vCPU-minutes."]}}